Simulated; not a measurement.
{"formula": "AgZnRhF6", "space_group": "P-31c", "property": "phonon spectrum", "method": {"name": "harmonic phonons by finite displacements in r²SCAN", "program": "The DFT code for the forces and phonopy 4.13 for the interpolation, with our own scripts for the force constants and sums", "known_error": "In our tests of r²SCAN on insulators without moments, the highest optical frequency at Γ, without any longitudinal shift, was typically 1.3% from the measured one (91 crystals) and the entropy at 298 K 1.2% (62), with nine in ten within about 6 and 4%, but one soft polar mode was 30% too low."}, "notes": ["The force constants are from frozen waves at 4 distinct wavevectors, on a superlattice that is at least 10 Å across.", "The LO–TO splitting is from Born charges and ε∞ found by perturbation theory with r²SCAN.", "The sums over the modes are given whether or not the crystal survives to each temperature, and leave out anharmonicity and thermal expansion.", "An instability between the calculated wavevectors could be missed, as could a weak one to a uniform strain.", "The Debye temperature is that of a Debye spectrum with the same mean frequency, and can lie far from the usual one, which rests on the sound waves.", "The dispersion's lines are in the reciprocal axes of the conventional cell, and run from Γ up to the wave that doubles the primitive cell. A point with * is interpolated, which is least sure for the lowest branches, and can make a real mode imaginary. At ζ = 0 the longitudinal modes have their shift for that direction.", "The remaining notes are on the crystal's structure and ground state.", "r²SCAN puts Cu's and Ag's filled d levels too high, so such a compound's gap is typically 1 to 2 eV too narrow, and can close."], "structure": {"cell": {"a": 5.325, "c": 10.291}, "sites": [["Ag", "2b", 0, 0, 0], ["Zn", "2c", "1/3", "2/3", 0.25], ["Rh", "2d", "2/3", "1/3", 0.25], ["F", "12i", 0.0075, 0.363, 0.6463]], "relaxed_in": "r²SCAN", "starting_structure": "a calculated one from the Alexandria database"}, "values": {"has_imaginary_modes": false, "highest_frequency_cm-1": 551, "optical_frequencies_at_gamma_cm-1": [47, 47, 67, 76, 76, 82, 94, 94, 112, 128, 136, 140, 140, 143, 143, 188, 188, 190, 190, 198, 199, 208, 211, 234, 234, 236, 236, 263, 263, 272, 272, 313, 317, 366, 366, 372, 372, 408, 408, 471, 471, 477, 477, 482, 482, 488, 488, 502, 503, 506, 551], "frequencies_at_zone_boundary_cm-1": {"A": [29, 29, 29, 29, 46, 46, 88, 88, 88, 88, 106, 106, 133, 133, 141, 141, 141, 141, 189, 189, 189, 189, 200, 200, 210, 210, 234, 234, 234, 234, 268, 268, 268, 268, 318, 318, 369, 369, 369, 369, 408, 408, 473, 473, 473, 473, 486, 486, 486, 486, 502, 502, 551, 551], "M": [34, 38, 44, 57, 72, 78, 79, 81, 82, 83, 92, 111, 129, 131, 150, 151, 158, 161, 165, 167, 172, 177, 183, 192, 194, 202, 228, 231, 232, 236, 275, 279, 280, 281, 320, 322, 371, 372, 377, 382, 403, 405, 476, 480, 481, 482, 489, 498, 499, 500, 502, 504, 520, 538], "L": [41, 41, 52, 52, 64, 64, 82, 82, 87, 87, 102, 102, 130, 130, 150, 150, 162, 162, 168, 168, 171, 171, 186, 186, 200, 200, 232, 232, 232, 232, 277, 277, 280, 280, 321, 321, 370, 370, 381, 381, 404, 404, 477, 477, 485, 485, 493, 493, 496, 496, 503, 503, 531, 531]}, "dispersion_cm-1": {"(ζ, 0, 0)": {"ζ = 0": [0, 0, 0, 47, 47, 67, 76, 76, 82, 94, 103, 112, 128, 136, 140, 141, 143, 143, 188, 190, 190, 198, 198, 199, 208, 211, 234, 235, 235, 241, 263, 263, 272, 272, 313, 317, 366, 366, 372, 397, 408, 408, 471, 471, 477, 477, 482, 482, 488, 502, 503, 506, 548, 551], "ζ = 1/4*": [23, 37, 42, 50, 66, 74, 79, 80, 84, 86, 101, 112, 118, 119, 142, 148, 148, 155, 177, 181, 192, 193, 197, 199, 200, 201, 228, 229, 231, 233, 273, 273, 275, 275, 317, 322, 369, 372, 373, 389, 405, 407, 474, 475, 476, 477, 488, 494, 498, 501, 504, 506, 531, 544], "ζ = 1/2": [34, 38, 44, 57, 72, 78, 79, 81, 82, 83, 92, 111, 129, 131, 150, 151, 158, 161, 165, 167, 172, 177, 183, 192, 194, 202, 228, 231, 232, 236, 275, 279, 280, 281, 320, 322, 371, 372, 377, 382, 403, 405, 476, 480, 481, 482, 489, 498, 499, 500, 502, 504, 520, 538]}, "(ζ, ζ, 0)": {"ζ = 0": [0, 0, 0, 47, 47, 67, 76, 76, 82, 94, 103, 112, 128, 136, 140, 141, 143, 143, 188, 190, 190, 198, 198, 199, 208, 211, 234, 235, 235, 241, 263, 263, 272, 272, 313, 317, 366, 366, 372, 397, 408, 408, 471, 471, 477, 477, 482, 482, 488, 502, 503, 506, 548, 551], "ζ = 1/3*": [56, 56, 61, 61, 73, 73, 77, 77, 80, 82, 85, 101, 134, 137, 137, 137, 147, 147, 174, 174, 185, 185, 186, 190, 200, 200, 217, 217, 232, 236, 282, 282, 289, 291, 319, 319, 368, 371, 376, 376, 402, 402, 476, 479, 479, 485, 491, 491, 504, 505, 505, 518, 518, 524], "ζ = 1/2": [34, 38, 44, 57, 72, 78, 79, 81, 82, 83, 92, 111, 129, 131, 150, 151, 158, 161, 165, 167, 172, 177, 183, 192, 194, 202, 228, 231, 232, 236, 275, 279, 280, 281, 320, 322, 371, 372, 377, 382, 403, 405, 476, 480, 481, 482, 489, 498, 499, 500, 502, 504, 520, 538]}, "(0, 0, ζ)": {"ζ = 0": [0, 0, 0, 47, 47, 67, 76, 76, 94, 94, 103, 112, 128, 137, 140, 140, 143, 143, 188, 188, 190, 190, 199, 202, 208, 211, 234, 234, 235, 235, 263, 263, 272, 272, 317, 318, 366, 366, 372, 372, 408, 408, 471, 471, 477, 477, 482, 482, 488, 488, 502, 503, 551, 551], "ζ = 1/4*": [15, 15, 25, 41, 41, 61, 80, 80, 93, 93, 104, 110, 130, 136, 140, 140, 142, 142, 189, 189, 190, 190, 199, 202, 208, 211, 234, 234, 235, 235, 264, 264, 271, 271, 317, 318, 367, 367, 371, 371, 408, 408, 472, 472, 476, 476, 483, 483, 488, 488, 502, 502, 551, 551], "ζ = 1/2": [29, 29, 29, 29, 46, 46, 88, 88, 88, 88, 106, 106, 133, 133, 141, 141, 141, 141, 189, 189, 189, 189, 200, 200, 210, 210, 234, 234, 234, 234, 268, 268, 268, 268, 318, 318, 369, 369, 369, 369, 408, 408, 473, 473, 473, 473, 486, 486, 486, 486, 502, 502, 551, 551]}}, "density_of_states": {"bin_width_cm-1": 40, "percent_of_modes": [3, 11, 10, 10, 13, 10, 5, 4, 2, 7, 4, 6, 13, 3]}, "mean_frequency_cm-1": 262, "mean_frequency_by_element_cm-1": {"Ag": 87, "Zn": 182, "Rh": 251, "F": 306}, "debye_temperature_of_the_mean_frequency_K": 503, "widest_gap_cm-1": 63, "branch_groups": [{"branches": 30, "range_cm-1": [0, 241], "kinetic_energy_percent": {"F": 51, "Ag": 20, "Zn": 17, "Rh": 13}}, {"branches": 4, "range_cm-1": [263, 295], "kinetic_energy_percent": {"F": 95}}, {"branches": 2, "range_cm-1": [313, 324], "kinetic_energy_percent": {"F": 87, "Zn": 13}}, {"branches": 6, "range_cm-1": [366, 408], "kinetic_energy_percent": {"F": 88, "Zn": 10}}, {"branches": 12, "range_cm-1": [471, 551], "kinetic_energy_percent": {"F": 84, "Rh": 16}}], "zero_point_energy_meV_per_atom": 48.7, "vibrational_free_energy_meV_per_atom": {"50 K": 48, "100 K": 45, "200 K": 30, "298 K": 7, "600 K": -105, "1000 K": -311}, "vibrational_entropy_J_per_K_mol_atoms": {"50 K": 3.3, "100 K": 8.9, "200 K": 19.1, "298 K": 27.1, "600 K": 43.0, "1000 K": 55.4}, "isochoric_heat_capacity_J_per_K_mol_atoms": {"50 K": 5.4, "100 K": 11.2, "200 K": 18.2, "298 K": 21.2, "600 K": 23.9, "1000 K": 24.5}, "isochoric_specific_heat_at_298_K_J_per_g_K": 0.49, "mean_on_site_force_constant_N_per_m": {"Ag": 57, "Zn": 166, "Rh": 591, "F": 129}, "rms_displacement_along_one_axis_at_298_K_Å": {"Ag": 0.124, "Zn": 0.119, "Rh": 0.105, "F": 0.14}, "rms_displacement_along_one_axis_at_0_K_Å": {"Ag": 0.046, "Zn": 0.047, "Rh": 0.038, "F": 0.066}, "rms_displacement_by_axis_at_298_K_Å": {"Ag": {"c": 0.11, "perpendicular to c": 0.13}, "Zn": {"c": 0.145, "perpendicular to c": 0.103}, "Rh": {"c": 0.121, "perpendicular to c": 0.096}, "F": {"c": 0.155, "perpendicular to c": 0.131}}}, "ground_state": {"method": "r²SCAN", "program": "dft", "energy_above_hull_meV_per_atom": 19, "magnetic_order": "none"}, "notes_on_the_results": {"notes": ["The optical frequencies at Γ are without the shift of the longitudinal modes, which takes none above the highest.", "The zone's boundary is listed only where a wave doubles the cell. The softest mode there has 32% of its kinetic energy on F, 29% on Rh, 22% on Ag and 18% on Zn, and moves the atoms mostly perpendicular to c."]}, "run_times": {"this_property": ["r²SCAN single point (18 atoms, 144 k-points): 19 s on 4 vCPUs (AMD EPYC).", "r²SCAN single point, 47 runs: from 12 s (18 atoms, 144 k-points) to 41 s (36 atoms, 72 k-points) on 16 vCPUs (AMD EPYC), summing to 23 min.", "r²SCAN DFPT permittivity and Born charges with their ground state (18 atoms, 75 k-points, further k-points of its own for the field's response): 22 s on 16 vCPUs (AMD EPYC).", "phonopy, phonon spectrum and thermal properties from given force constants (18 atoms): 6 s on 4 vCPUs (AMD EPYC).", "phonopy, phonon density of states from given force constants (18 atoms): 4 s on 4 vCPUs (AMD EPYC).", "phonopy, phonon dispersion from given force constants (18 atoms): 2 s on 4 vCPUs (AMD EPYC).", "Together these used 6.3 vCPU-hours."]}}